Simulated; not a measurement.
{"fragment": "H2", "formula": "H2", "covered_by": "tmm*, 4 in the cell, or 3.0 a nm²", "abbreviations": {"tmm": "trimethylenemethane, C4H6"}, "face": "Ru(10-15)", "about": "Part of a network of reactions for the thermal atomic layer deposition of Ru on itself. The slab was cut from the crystal at rev-vdW-DF2's lattice (a = 2.711, c = 4.276 Å), and is 7.2 Å thick, with its lowest 50% of atoms held. It has narrow (0001) terraces, between steps of both close-packed sorts. In rev-vdW-DF2's tests of this slab with Cl, CO and an adatom, a finer k-mesh than the energies' moved an energy of adsorption by up to 0.01 eV (0.6%), a wider cell (where the site was the same) by 0.01 eV (0.6%), and more held layers by 0.13 eV (7.0%), where the percentages are of those energies' mean size.", "method": "Plane-wave PAW DFT in our DFT code. rev-vdW-DF2 made the structures and vibrations, from starts that learned potentials proposed, and r²SCAN+rVV10, optB88-vdW and RPBE are single points on those structures. optB88-vdW is close kin to rev-vdW-DF2, so their agreement shows little. RPBE has no dispersion, so it binds large fragments too weakly, to the slab and to each other. A star marks what is adsorbed. Energies are electronic, with no zero-point energy unless they say so. PET-MAD ran with D3 dispersion. The slab is Ru80, with its lowest 40 atoms held, in a cell of 1.35 nm² by 25 Å, with a dipole correction. Its k-mesh is 2×2 shifted for structures and 3×3 for energies, which are extrapolated from a Gaussian smearing of 0.2 eV. Each energy had a search for lower electronic states. rev-vdW-DF2's also tested for a magnet, and the other methods have spin only where it found one. In a bond or a structure the slab's atoms are marked (s) and the layer's (l), and z is from the slab's highest atom under the layer alone. Atoms count as bonded within 1.22 times the sum of their covalent radii plus 0.1 Å, and hollows of different stacking aren't told apart. Wavenumbers are with the slab held still, so by the reduced mass the stretch of a bond to one of its atoms is too low, by up to about half where that atom is much the lighter. The layer is held still too, so the stretch of a heavy atom's bond to one of its light atoms can be several times too low. The layer's copies are spectators, and whatever the equation names is added to them. Every structure has that same count, which stay whole on the slab but are arranged anew, and its energy is taken against the layer alone, as its own search arranged it, which needn't be the lowest way. What is added can squeeze the spectators into the rest of a small cell, which can cost more than on a wide face at this coverage. Only a metal atom that is added, bare or in a complex, may bond to spectators, and not if one of its ligands is their like. Any other bond to one counts as another species, and so as another step. Whether such a layer would form, or last at a process's temperature, isn't tested here.", "the_layer_alone_in_rev-vdW-DF2": {"copies_by_their_bonds": {"C to 1 Ru (×3)": 2, "C to 1 Ru (×4)": 2}}, "known_errors": ["Against 9 binding energies of H, O and small molecules on Ru, Rh and Ir, derived from measurements, the mean absolute error was 0.33 eV (29% of the mean size) in rev-vdW-DF2, 0.49 (43%) in r²SCAN+rVV10, 0.33 (29%) in optB88-vdW and 0.29 (25%) in RPBE. In rev-vdW-DF2, all of them were too strong. RPBE's error is mostly that of NH₃ and two alkanes, which it binds too weakly or not at all. In rev-vdW-DF2, 7 differences between them of over 0.2 eV (0.61 on average) were 25% off, and 100% had the right sign. So rev-vdW-DF2 missed our pass mark (0.2 eV and 25%, with differences under 50% off and 85% right in sign). Trends between faces are barely tested. No measured case had a halogen, a precursor or a large ligand, or was on Mo or a compound.", "That check is of clean faces. Among spectators only two values were checked, water's binding among O on Ru and CO's barrier to burning among O on Rh (with 0.44 of a layer, against the measured 0.5), and the mean absolute error was 0.18 eV (20% of the mean size) in rev-vdW-DF2, 0.33 (37%) in r²SCAN+rVV10, 0.18 (21%) in optB88-vdW and 0.27 (30%) in RPBE. These are too few for a pass.", "A lower arrangement may exist. A fragment that is no step's reactant has seldom had such a start.", "Of 161 random states and tops on covered faces, a search twice as long from another seed found one lower by over 0.1 eV for 29 (18%), by 1.12 eV at most, and only a higher one for 25. It found one for 1 of the 2 that had none.", "In 14 random cases with no spin in the narrower cells, VASP's r²SCAN+rVV10 gave the saddles' heights over their two ends within 0.008 eV of this program's on average (1.0% of their mean size), and 0.04 eV at worst."], "search": "The learned potential PET-MAD relaxed 56 starts, and then 32 changes to the lowest. The starts brought the free molecule down onto the layer or into a hole in it, or took its poses from the clean face, so a lower form may lie behind a barrier. Some were set aside, as it broke up (4 starts); it bonded to a spectator (1 start). Another learned potential relaxed the lowest again. DFT relaxed 6 of the proposed structures.", "reaction": "H2(g) → H2*", "its_energy_eV": {"covered": {"rev-vdW-DF2": -0.33, "r²SCAN+rVV10": -0.44, "optB88-vdW": -0.28, "RPBE": 0.0, "range": "0.44 eV, 168% of their mean size (0.16 eV without RPBE)", "signs": "too near zero to tell"}, "clean": {"rev-vdW-DF2": -0.61, "r²SCAN+rVV10": -0.76, "optB88-vdW": -0.55, "RPBE": -0.41}}, "rise_from_the_clean_face_eV": {"rev-vdW-DF2": 0.28, "r²SCAN+rVV10": 0.33, "optB88-vdW": 0.27, "RPBE": 0.42, "range": "0.15 eV, 46% of their mean size (0.06 eV without RPBE)", "signs": "agree"}, "entrance": "PET-MAD pressed the molecule through the layer onto the slab and lifted it off in several ways, and DFT relaxed only the highest point of the lowest one or two, with the height of its centre held and springs that keep its bonds from stretching far, which can raise it. A point whose layer then moved by over 0.8 Å is passed over, so the easiest way in may be lower. It lay 5.3 Å from the slab, and at -0.04 eV against the free molecule in rev-vdW-DF2. So no clear barrier over the gas was seen, but the potential may hide one further in. The layer moved by up to 0.4 Å in that relaxation, so a point further in may lie higher.", "in_rev-vdW-DF2": {"bonded": "H to 1 Ru (×2)", "bonded_on_the_clean_face": "H to 1 Ru (×2)", "bonds_to_the_slab_Å": {"H1–Ru(s)": [1.75], "H2–Ru(s)": [1.73]}, "own_bonds_Å": {"H1–H2": 0.93}, "bader_charge_e": -0.07, "bader_charges_e": {"H1": -0.01, "H2": -0.06}, "work_function_eV": {"the_layer_alone": 4.15, "with_it": 4.17}, "wavenumbers_cm-1": "239 328 456 844 1689 2190", "to_the_nearest_spectators_Å": ["H2–H(l) 2.16", "H1–H(l) 2.28", "H2–C(l) 2.80"], "structure_Å": "H1 0.00 0.00 0.34; H2 -0.75 -0.28 0.83; Ru(s) -1.30 -0.22 -0.81; H(l) -2.17 0.53 2.23; H(l) 1.30 -1.32 1.66; C(l) -2.45 -2.11 2.09"}, "doubts": ["Some of these results are doubtful; see the notes after them."], "notes_on_the_results": {"doubts": ["On PET-MAD 29 of 40 starts of H2* on the clean face broke up, so it may split as it lands. Its state is only the lowest that stayed whole."]}, "run_times": ["a search for a fragment's layers with the learned potential PET-MAD (160 atoms): 4,257 s on 16 vCPUs (AMD EPYC).", "anneals by molecular dynamics, and relaxations with a learned potential, and not DFT (120 atoms): 92 s on one shared H100.", "relaxations with a learned potential, and not DFT, 2 runs (120 to 122 atoms): 2 s each on one shared H100.", "rev-vdW-DF2 relaxation of a slab in our DFT code, 11 runs (120 to 122 atoms): 259 to 812 s each on 16 vCPUs (AMD EPYC, Intel Xeon).", "rev-vdW-DF2 single point on a slab in our DFT code, with a search for lower electronic states, 4 runs (120 to 122 atoms): 104 to 1,125 s each on 16 vCPUs (AMD EPYC, Intel Xeon).", "a search for a fragment's poses with the learned potential PET-MAD (82 atoms): 436 s on 16 vCPUs (Intel Xeon).", "a search for a fragment's poses among spectators with the learned potential PET-MAD (122 atoms): 956 s on 16 vCPUs (AMD EPYC).", "r²SCAN+rVV10 single point on a slab in our DFT code, with a search for lower electronic states, 3 runs (120 to 122 atoms): 218 to 376 s each on 16 vCPUs (AMD EPYC, Intel Xeon).", "optB88-vdW single point on a slab in our DFT code, with a search for lower electronic states, 3 runs (120 to 122 atoms): 63 to 111 s each on 16 vCPUs (AMD EPYC, Intel Xeon).", "RPBE single point on a slab in our DFT code, with a search for lower electronic states, 3 runs (120 to 122 atoms): 68 to 142 s each on 16 vCPUs (AMD EPYC, Intel Xeon).", "rev-vdW-DF2 force constants of an adsorbate by finite differences in our DFT code (122 atoms): 234 s on 16 vCPUs (AMD EPYC).", "rev-vdW-DF2 relaxation with a molecule's height held in our DFT code, with the learned potential PET-MAD choosing the steps, 2 runs (122 atoms): 306 to 368 s each on 16 vCPUs (AMD EPYC, Intel Xeon)."]}